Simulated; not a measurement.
{"formula": "LiCoPO4", "space_group": "Pnma", "property": "a calculation that gave no result", "of": {"calculation": "magnetocrystalline anisotropy", "settings": {"functional": "r2SCAN", "self-consistent": false}}, "method": {"name": "magnetocrystalline anisotropy, for the crystal as relaxed in r²SCAN+U (U = 2.3 eV on Co)", "program": "dft"}, "notes": ["The remaining notes are on the crystal's structure and ground state.", "In our tests on oxides, the gap in r²SCAN with a U missed measured ones by 0.5 eV on average, and was about as often too wide as too narrow.", "r²SCAN+U can choose the wrong magnetic order, or give one to a crystal that really has none."], "structure": {"cell": {"a": 10.178, "b": 5.926, "c": 4.704}, "sites": [["Li", "4a", 0, 0, 0], ["Co", "4c", 0.2189, 0.25, 0.4796], ["P", "4c", 0.4049, 0.25, 0.916], ["O", "4c", 0.0454, 0.25, 0.7073], ["O", "4c", 0.402, 0.25, 0.2393], ["O", "8d", 0.1662, 0.5441, 0.2781]], "relaxed_in": "r²SCAN+U (U = 2.3 eV on Co)", "starting_structure": "a measured one from the Crystallography Open Database"}, "ground_state": {"method": "r²SCAN+U", "program": "dft", "energy_above_hull_meV_per_atom": 0, "magnetic_order": "antiferromagnetic"}, "notes_on_the_results": {"notes": ["The anisotropy is not settled, since the spins' response to spin–orbit coupling comes out unstable. An unstable response may be the method's fault, or the calculated collinear order may be no minimum."]}, "run_times": {"this_calculation": ["r²SCAN single point with force-theorem magnetic anisotropy, stopped by an error, 3 runs (28 atoms, 32 k-points, spin-polarised): 55 s to 1.9 min each on 16 vCPUs (AMD EPYC), summing to 3.9 min."]}}